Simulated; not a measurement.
{"formula": "Mn5Si3", "space_group": "P6_3/mcm", "property": "relaxed structure and ground state", "method": {"name": "r²SCAN+rVV10", "program": "dft", "in_general": "The crystal is relaxed with density functional theory in a plane-wave PAW code, using r²SCAN+rVV10, with spin. That is r²SCAN, a meta-GGA functional, with the nonlocal rVV10 term for dispersion forces. DFT starts from a learned potential's guess (PET-MAD or PET-OMat) where that lies near the starting structure, and from the starting structure too where the guess goes far. A few collinear magnetic orders are tried wherever a moment survives, and the relaxation keeps the starting symmetry unless such an order lowers it. All this is at 0 K, for perfectly ordered crystals, without zero-point energy, spin–orbit coupling or a Hubbard U.", "caveats": ["In our tests, without rVV10, r²SCAN made most magnetic metals' net moments too large, a few by over half. A weak moment can be several times too large, and even a large one may not be real."]}, "notes": ["In our tests, without rVV10, r²SCAN made most magnetic metals' net moments too large, a few by over half. A weak moment can be several times too large, and even a large one may not be real."], "values": {"volume_Å3_per_atom": 12.54, "density_g_per_cm3": 5.94, "formation_energy_eV_per_atom": -0.403, "cohesive_energy_eV_per_atom": 4.37, "band_gap_eV": 0.0, "magnetic_order": "ferromagnetic", "net_spin_moment_μB_per_formula_unit": 13.95, "largest_atomic_spin_moment_μB": 3.24}, "structure": {"cell": {"a": 6.942, "c": 4.806}, "sites": [["Mn", "4d", "1/3", "2/3", 0], ["Mn", "6g", 0.2424, 0, 0.25], ["Si", "6g", 0.5998, 0, 0.25]], "relaxed_in": "r²SCAN+rVV10", "starting_structure": "a measured one from the Crystallography Open Database", "before_relaxation": {"space_group": "P6_3/mcm", "cell": {"a": 6.91, "c": 4.814}, "sites": [["Mn", "4d", "1/3", "2/3", 0], ["Mn", "6g", 0.2358, 0, 0.25], ["Si", "6g", 0.5992, 0, 0.25]]}}, "measured": ["Measured at an unlisted temperature: a = 6.910 Å and c = 4.814 Å (Acta Chemica Scandinavica, 1960; COD 9016260). The relaxed volume is 0.8% larger. In the measured cell, the relaxed fractional coordinates put every atom within 0.05 Å of its measured place."], "notes_on_the_results": {"notes": ["Relaxed Mn₅Si₃: space group P6_3/mcm, 16 atoms in the primitive cell, 12.54 Å³ per atom, 5.94 g/cm³", "Neighbours: Mn1 has 8 Mn (2 at 2.40 and 6 at 2.94 Å) and 6 Si at 2.44 Å. Mn2 has 5 Si (2 at 2.42, 1 at 2.48 and 2 at 2.64 Å) and 10 Mn (2 at 2.92, 4 at 2.93 and 4 at 2.94 Å). Si has 9 Mn at 2.42 to 2.64 Å and 2 Si at 2.77 Å.", "Formation energy: −0.403 eV per atom, from antiferromagnetic δ-Mn (space group Im-3m, lower in r²SCAN+rVV10 than its usual form) and Si (space group Fd-3m).", "Cohesive energy: 4.37 eV per atom, from free atoms. The elements' own are Mn 3.46, Si 4.82. The calculated values leave out spin–orbit coupling, which hardly changes the cohesive energy of this crystal. That estimate has only the changes in the elements' own cohesive energies.", "Magnetism: ferromagnetic, with a net moment of 13.95 μB per formula unit (μ₀M = 1.620 T). The moments within atomic spheres, whose radii are about 0.4 of each atom's shortest bond and so grow with it, are Mn1 2.31, Mn2 3.24, Si −0.17 μB.", "This is the lowest state found from 15 collinear starts. On the structure relaxed from parallel spins, rougher runs with fewer k-points give the states these energies in meV per Mn, by the share of pairs that are opposed: parallel, 0; half of Mn1–Mn1 at 2.40 Å, 2/3 of Mn2–Mn2 at 2.92 Å, half at 2.93 Å and 1/4 of Mn1–Mn2 at 2.94 Å, +94; none of Mn1–Mn1 at 2.40 Å, none of Mn2–Mn2 at 2.92 Å, none at 2.93 Å and all of Mn1–Mn2 at 2.94 Å, +101; all of Mn1–Mn1 at 2.40 Å, none of Mn2–Mn2 at 2.92 Å, all at 2.93 Å and half of Mn1–Mn2 at 2.94 Å, +201. With each relaxed and with the full k-points, the best other state (none of Mn1–Mn1 at 2.40 Å, 2/3 of Mn2–Mn2 at 2.92 Å, 2/3 at 2.93 Å and 1/3 of Mn1–Mn2 at 2.94 Å) lies 88 meV per Mn higher. The list leaves out further states, from +103 up.", "Band gap (r²SCAN+rVV10): none, so it is a metal. The density of states at the Fermi level, averaged over about 0.1 eV, is 0.38 per eV per atom. Its spin polarisation is 10%, in favour of the minority spin."]}, "run_times": {"this_calculation": ["r²SCAN+rVV10 single point, 14 runs (spin-polarised): from 12 s (16 atoms, 175 k-points, light settings) to 82 s (32 atoms, 100 k-points, light settings) on 4 vCPUs, summing to 8.3 min.", "r²SCAN+rVV10 single point, 2 runs (spin-polarised, light settings): 6 s (16 atoms, 200 k-points) and 28 s (32 atoms, 144 k-points) on 16 vCPUs (AMD EPYC).", "r²SCAN+rVV10 single point (32 atoms, 240 k-points, spin-polarised): 5 s on one H100 GPU.", "r²SCAN+rVV10 relaxation, 2 runs (16 atoms, spin-polarised, 6 steps): 56 s (216 k-points) and 72 s (288 k-points) on 4 vCPUs (Intel Xeon 6975P-C).", "r²SCAN+rVV10 relaxation (32 atoms, 96 k-points, spin-polarised, 7 steps): 70 s on 16 vCPUs (AMD EPYC).", "r²SCAN+rVV10 single point, 2 runs (spin-polarised, light settings): 2.1 min (16 atoms, 200 k-points) and 7.1 min (32 atoms, 144 k-points) on 4 vCPUs.", "r²SCAN+rVV10 single point (16 atoms, 200 k-points, spin-polarised, light settings): 87 s on 16 vCPUs (AMD EPYC 9R45).", "r²SCAN+rVV10 single point, with its SCF unconverged (16 atoms, 200 k-points, spin-polarised, light settings): 9.1 min on 4 vCPUs (Intel Xeon Platinum 8488C).", "r²SCAN+rVV10 single point with band energies (16 atoms, 490 k-points, bands at 120 k-points, spin-polarised): 4 s on one H100 GPU.", "Together these used 2.8 vCPU-hours and 9 s of an H100."]}}